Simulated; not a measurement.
{"material": "amorphous SiO₂/largely crystalline HfO₂ with an oxide layer of 50% B and 50% Ca", "family": "dipole layers between amorphous silica and largely crystalline hafnia", "design": {"dopant": "Ca", "codopant": "B", "share": 50}, "added_cations_1e14_per_cm2": {"B": 3.63, "Ca": 3.63}, "method": "Learned potentials made this structure. NEP89 quenched the two films, and PET-MAD relaxed them, and then, with every mass set to 25 u, melted the middle of the stack at 5000 K, held it at 3200 K for 4.5 ps, cooled it to 1400 K in 9 ps and then to 100 K, and relaxed it. r²SCAN at 500 eV (PAW, Γ point, dipole correction) then relaxed it for up to 12 steps, towards 0.12 eV/Å. Atoms tagged 0 stayed where the potentials put them, and those tagged 2 moved as one body. The undoped stacks' and crystalline oxides' values were calculated beforehand in the DFT code, with the same PAW files. A threshold shift is the vacuum step of a blank, which is the same stack with a layer of HfO₂, less this stack's.", "check_against_measurements": "This method missed its check: for six elements, differences between mean shifts were 0.32 V off, where 0.25 was allowed and predicting no change gives 0.44. That supports a large change's direction, and not its size. The other quantities are unchecked. No measured shift was compared for B. No measured shift was compared for Ca.", "limits": "There is no silicon channel, gate metal or fixed charge, and the layer was put at the interface by hand. The potentials have no explicit long-range electrostatics. PET-MAD's energies favour large dipoles more than r²SCAN's do, so it probably exaggerates differences between layers. The slab's free faces can set its gap. The melt's height is fixed by an assumed volume for each oxide, which the added thickness mostly repeats.", "note": "This is one small glass. Its step scatters from glass to glass by 0.6 to 1.2 V, depending on the layer, so only the mean of many is a prediction. A state's shares are as the DFT code divides it among the atoms, and another division would give other shares.", "zero_of_the_shifts": "The blank only adds HfO₂ to HfO₂, which should shift nothing, yet its vacuum step lies 0.26 ± 0.05 V from that of the stack with no layer, for an unknown cause. So the zero of these shifts is unsure by about that much, and those from the blank were mostly more negative than the measured ones.", "threshold_shift_of_all_cells_V": {"mean": -0.657, "standard_error": 0.076, "cells": 128, "mean_from_the_stack_with_no_layer": -0.392}, "r2SCAN": {"vacuum_step_hafnia_less_silica_eV": -1.154, "slab_gap_eV": 4.227, "highest_filled_state_shares": {"Si": 0.0, "O": 0.94, "Hf": 0.05, "Ca": 0.01, "B": 0.0}, "lowest_empty_state_shares": {"Si": 0.0, "O": 0.4, "Hf": 0.6, "Ca": 0.0, "B": 0.0}, "threshold_shift_V": -0.462, "largest_force_left_eV_per_angstrom": 0.119, "dopants": {"B": {"effective_coordination_number": 2.95, "oxygen_bond_angstrom": 1.366, "share_of_its_oxygens_on_Si": 0.36, "share_of_its_oxygens_on_Hf": 0.36}, "Ca": {"effective_coordination_number": 5.11, "oxygen_bond_angstrom": 2.374, "share_of_its_oxygens_on_Si": 0.25, "share_of_its_oxygens_on_Hf": 0.69}}, "Si_O_Si_bridges": 43, "oxygens_on_one_Si": 10, "O_O_bonds": 0}, "structure_from_the_learned_potentials": {"cell_angstrom": [10.5, 10.5, 28.0], "elements": "Si O Si O O O O O O Si O O O O Si Si O Si O Si O O O O Si O Si Si O O Si O O Si Si Si O O O Si O Si O O O Si Si Si Si O O O O O O O O O O O Si Si O O Si O O Si O O O O Hf O O O O O O O O O O O Hf Hf Hf O Hf O O O O O Hf Hf O O Hf O Hf O O O Hf O O O O Hf Hf O O Hf O O O O Hf Hf O O Hf Hf O O Hf O O Hf O O O Hf Hf O O O Hf O Hf O Hf O Ca O O O Ca B O B B O O O O O B O Ca Ca", "tags": "111010101100101011100001100001100000100110101101111001101110001000011100111121222112111212221112212122221211222122212111211211122111122112212222111111111111111111", "positions_angstrom": [[4.741, 9.848, 11.409], [0.092, 0.772, 10.117], [6.597, 7.245, 15.653], [9.895, 1.526, 5.944], [7.706, 5.68, 12.03], [2.95, 8.216, 5.222], [7.761, 6.114, 15.478], [3.954, 6.67, 8.646], [0.604, 1.317, 12.689], [10.487, 0.281, 11.687], [7.539, 0.433, 5.175], [5.524, 9.154, 5.147], [1.075, 7.121, 11.636], [8.316, 4.594, 7.587], [7.619, 9.716, 11.244], [4.426, 3.384, 8.47], [3.556, 3.078, 12.344], [7.214, 4.663, 8.833], [2.067, 2.416, 10.196], [0.412, 2.685, 6.487], [1.203, 8.597, 7.133], [1.874, 0.763, 8.111], [1.94, 2.366, 6.07], [6.873, 6.127, 9.572], [6.794, 6.675, 11.114], [10.326, 4.081, 5.922], [7.068, 9.426, 5.617], [8.041, 10.284, 8.216], [0.317, 2.795, 8.116], [4.901, 9.011, 10.0], [3.483, 2.242, 10.979], [9.375, 7.399, 7.167], [2.1, 6.208, 6.716], [9.219, 7.242, 5.55], [4.06, 9.236, 5.876], [2.875, 1.327, 6.921], [0.881, 9.42, 12.078], [3.12, 4.274, 8.141], [8.546, 5.795, 5.225], [8.041, 4.053, 11.772], [6.238, 10.287, 11.872], [1.636, 7.568, 5.943], [7.562, 8.097, 11.298], [5.764, 4.244, 8.116], [7.831, 3.831, 10.132], [4.61, 7.4, 13.145], [8.265, 1.59, 6.052], [3.936, 8.291, 8.896], [1.292, 7.438, 10.061], [4.593, 2.889, 9.995], [7.624, 10.2, 9.722], [0.289, 7.352, 5.017], [3.415, 0.221, 5.877], [9.453, 3.968, 12.527], [2.481, 8.473, 9.649], [9.588, 9.929, 7.881], [5.298, 6.734, 11.792], [3.787, 0.652, 11.277], [8.938, 10.302, 11.953], [7.849, 1.303, 7.631], [10.303, 8.498, 7.93], [2.657, 5.803, 8.191], [1.524, 6.018, 9.322], [7.112, 9.356, 7.249], [8.732, 4.411, 6.043], [4.313, 8.902, 7.428], [8.168, 8.371, 5.016], [1.029, 1.707, 9.158], [4.148, 8.917, 12.622], [10.425, 8.081, 9.484], [4.19, 2.051, 7.567], [7.878, 3.098, 5.551], [4.292, 10.161, 17.744], [9.193, 0.995, 17.107], [0.837, 5.757, 19.286], [2.352, 8.967, 15.812], [0.725, 4.293, 22.984], [2.627, 0.701, 17.437], [4.227, 4.293, 22.984], [0.726, 9.542, 22.984], [9.478, 1.884, 20.974], [4.348, 0.695, 19.372], [4.214, 3.176, 19.027], [7.726, 9.541, 22.983], [7.612, 10.029, 17.434], [4.163, 4.658, 17.615], [5.85, 7.262, 18.875], [4.228, 9.542, 22.984], [2.228, 7.236, 18.79], [5.977, 9.859, 21.164], [5.975, 1.886, 20.974], [9.478, 9.859, 21.163], [6.185, 9.134, 18.472], [7.102, 8.756, 15.961], [0.751, 4.847, 17.149], [2.476, 8.391, 22.555], [4.223, 7.102, 22.922], [4.256, 5.904, 19.257], [9.478, 3.142, 22.556], [7.88, 3.21, 18.504], [4.227, 5.727, 21.454], [7.729, 4.292, 22.984], [7.729, 7.1, 22.924], [4.228, 1.852, 22.931], [9.642, 7.093, 18.743], [2.476, 4.611, 21.166], [0.8, 8.44, 19.221], [9.321, 5.381, 17.534], [9.478, 4.606, 21.162], [5.977, 3.142, 22.557], [9.478, 8.391, 22.555], [9.69, 3.151, 16.187], [0.727, 7.1, 22.928], [4.228, 0.48, 21.458], [2.471, 7.137, 20.97], [5.927, 3.841, 17.218], [0.728, 1.851, 22.93], [2.505, 3.58, 17.225], [7.846, 4.273, 16.599], [1.92, 7.115, 15.297], [2.479, 1.889, 20.976], [3.836, 8.417, 18.555], [9.476, 2.023, 18.95], [2.477, 3.144, 22.559], [2.915, 2.145, 14.397], [9.036, 8.802, 17.947], [2.326, 2.15, 18.774], [5.978, 4.609, 21.166], [5.978, 7.135, 20.972], [6.049, 2.228, 18.779], [7.654, 6.446, 19.26], [0.679, 0.812, 19.314], [7.71, 0.748, 19.3], [7.728, 0.477, 21.457], [0.726, 5.729, 21.454], [0.518, 3.231, 18.591], [5.915, 0.904, 17.232], [7.727, 1.85, 22.926], [0.728, 0.479, 21.457], [0.762, 5.233, 15.132], [7.729, 5.726, 21.455], [9.48, 7.134, 20.972], [5.977, 8.392, 22.554], [2.478, 9.863, 21.167], [0.671, 9.827, 17.38], [0.657, 7.1, 17.106], [3.315, 6.764, 13.854], [7.344, 3.494, 14.821], [0.722, 3.101, 13.923], [6.439, 3.241, 13.835], [5.128, 2.993, 14.183], [9.925, 1.775, 16.159], [3.873, 2.711, 13.67], [0.504, 7.784, 13.821], [5.682, 6.646, 16.913], [5.787, 7.402, 14.254], [6.827, 3.23, 12.503], [2.795, 6.074, 16.965], [0.806, 8.126, 12.541], [0.358, 1.164, 15.459], [1.983, 0.14, 14.208], [9.397, 5.959, 13.784]]}, "structure_after_r2SCAN": {"cell_angstrom": [10.5, 10.5, 28.0], "elements": "Si O Si O O O O O O Si O O O O Si Si O Si O Si O O O O Si O Si Si O O Si O O Si Si Si O O O Si O Si O O O Si Si Si Si O O O O O O O O O O O Si Si O O Si O O Si O O O O Hf O O O O O O O O O O O Hf Hf Hf O Hf O O O O O Hf Hf O O Hf O Hf O O O Hf O O O O Hf Hf O O Hf O O O O Hf Hf O O Hf Hf O O Hf O O Hf O O O Hf Hf O O O Hf O Hf O Hf O Ca O O O Ca B O B B O O O O O B O Ca Ca", "tags": "111010101100101011100001100001100000100110101101111001101110001000011100111121222112111212221112212122221211222122212111211211122111122112212222111111111111111111", "positions_angstrom": [[4.711, 9.871, 11.351], [0.006, 0.793, 10.032], [6.462, 7.139, 15.28], [9.895, 1.526, 5.944], [7.553, 5.615, 11.959], [2.95, 8.216, 5.222], [7.607, 5.993, 15.114], [3.954, 6.67, 8.646], [0.65, 1.302, 12.538], [10.452, 0.277, 11.586], [7.539, 0.433, 5.175], [5.524, 9.154, 5.147], [0.962, 7.091, 11.629], [8.316, 4.594, 7.587], [7.59, 9.687, 11.237], [4.426, 3.384, 8.47], [3.456, 3.123, 12.306], [7.21, 4.676, 8.786], [2.035, 2.415, 10.172], [0.412, 2.685, 6.487], [1.203, 8.597, 7.133], [1.874, 0.763, 8.111], [1.94, 2.366, 6.07], [6.921, 6.162, 9.466], [6.74, 6.659, 11.008], [10.326, 4.081, 5.922], [7.068, 9.426, 5.617], [8.041, 10.284, 8.216], [0.317, 2.795, 8.116], [4.887, 9.087, 9.924], [3.446, 2.266, 10.948], [9.375, 7.399, 7.167], [2.1, 6.208, 6.716], [9.219, 7.242, 5.55], [4.06, 9.236, 5.876], [2.875, 1.327, 6.921], [0.867, 9.416, 11.848], [3.12, 4.274, 8.141], [8.546, 5.795, 5.225], [8.014, 4.028, 11.662], [6.206, 10.25, 11.871], [1.636, 7.568, 5.943], [7.528, 8.063, 11.289], [5.764, 4.244, 8.116], [7.824, 3.82, 10.04], [4.457, 7.32, 12.846], [8.265, 1.59, 6.052], [3.919, 8.29, 8.886], [1.261, 7.411, 10.056], [4.58, 2.905, 9.995], [7.603, 10.177, 9.716], [0.289, 7.352, 5.017], [3.415, 0.221, 5.877], [9.448, 4.021, 12.374], [2.472, 8.434, 9.669], [9.588, 9.929, 7.881], [5.166, 6.722, 11.473], [3.782, 0.694, 11.272], [8.92, 10.279, 11.934], [7.849, 1.303, 7.631], [10.303, 8.498, 7.93], [2.657, 5.803, 8.191], [1.517, 5.997, 9.32], [7.112, 9.356, 7.249], [8.732, 4.411, 6.043], [4.313, 8.902, 7.428], [8.168, 8.371, 5.016], [1.008, 1.706, 9.134], [4.032, 8.881, 12.459], [10.407, 8.061, 9.472], [4.19, 2.051, 7.567], [7.878, 3.098, 5.551], [4.027, 9.967, 17.199], [8.975, 0.959, 16.649], [0.65, 5.73, 18.824], [2.785, 8.848, 15.672], [0.51, 4.206, 22.529], [2.376, 0.596, 16.974], [4.012, 4.207, 22.529], [0.511, 9.456, 22.53], [9.263, 1.797, 20.52], [4.081, 0.623, 18.876], [4.027, 3.104, 18.637], [7.511, 9.455, 22.529], [7.389, 9.997, 16.942], [3.992, 4.547, 17.244], [5.637, 7.219, 18.46], [4.013, 9.455, 22.529], [2.04, 7.242, 18.422], [5.762, 9.773, 20.71], [5.76, 1.8, 20.52], [9.263, 9.772, 20.709], [5.963, 9.054, 17.919], [7.011, 8.647, 15.498], [0.615, 4.76, 16.858], [2.261, 8.305, 22.1], [4.008, 7.015, 22.467], [4.08, 5.825, 18.842], [9.262, 3.056, 22.102], [7.685, 3.16, 18.146], [4.012, 5.64, 20.999], [7.514, 4.206, 22.53], [7.514, 7.014, 22.47], [4.013, 1.766, 22.476], [9.433, 7.089, 18.329], [2.261, 4.524, 20.711], [0.572, 8.403, 18.891], [9.205, 5.39, 17.115], [9.263, 4.52, 20.707], [5.762, 3.055, 22.103], [9.263, 8.304, 22.101], [9.651, 3.138, 15.959], [0.512, 7.014, 22.474], [4.013, 0.393, 21.004], [2.256, 7.051, 20.516], [5.745, 3.75, 16.815], [0.513, 1.765, 22.475], [2.324, 3.473, 16.821], [7.7, 4.219, 16.308], [1.898, 7.086, 15.071], [2.264, 1.803, 20.521], [3.686, 8.369, 18.347], [9.298, 1.986, 18.509], [2.262, 3.057, 22.104], [2.93, 2.071, 14.31], [8.806, 8.79, 17.562], [2.179, 2.013, 18.346], [5.763, 4.523, 20.711], [5.763, 7.048, 20.518], [5.817, 2.086, 18.327], [7.452, 6.38, 18.803], [0.457, 0.723, 18.862], [7.486, 0.674, 18.83], [7.513, 0.39, 21.002], [0.511, 5.642, 21.0], [0.379, 3.18, 18.31], [5.662, 0.804, 16.75], [7.512, 1.764, 22.472], [0.513, 0.392, 21.003], [0.724, 5.257, 14.822], [7.514, 5.639, 21.0], [9.265, 7.048, 20.518], [5.762, 8.305, 22.099], [2.263, 9.776, 20.712], [0.394, 9.762, 17.065], [0.534, 7.272, 16.682], [3.164, 6.652, 13.512], [7.383, 3.224, 14.622], [0.791, 3.145, 13.661], [6.469, 3.024, 13.641], [5.17, 2.75, 13.979], [9.804, 1.756, 15.809], [3.872, 2.622, 13.561], [0.508, 8.012, 13.762], [5.5, 6.568, 16.506], [5.656, 7.25, 13.896], [6.857, 3.085, 12.32], [2.591, 5.982, 16.691], [0.768, 8.191, 12.442], [0.265, 1.157, 15.146], [1.98, 0.131, 14.114], [9.392, 6.013, 13.574]]}, "run_times": ["melt and quench of 2 cells with the learned potential PET-MAD, 64 runs (162 atoms): 2,116 to 6,489 s each on 4 vCPUs (AMD EPYC, Intel Xeon).", "r²SCAN relaxation, 128 runs (162 atoms): 113 to 1,052 s each on 16 vCPUs (AMD EPYC, Intel Xeon).", "HSE06 single point, 4 runs (162 atoms): 430 to 796 s each on 16 vCPUs (AMD EPYC, Intel Xeon)."]}